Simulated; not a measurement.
{"formula": "C15H14O6", "space_group": "P2_1", "property": "Bader charges", "method": {"name": "r²SCAN+rVV10, with Bader's analysis of the density", "program": "our DFT code", "known_error": "In our tests on over 100 crystals, our DFT code's and VASP's mean charges of an element differed by 0.01 e in the median, and by about 0.3 e at most, in perchlorates, where our DFT code's match a calculation with all the electrons."}, "notes": ["Sites are numbered by element in the order of the structure's list, and are given only where an element's atoms differ by 0.05 e or more.", "A Bader charge is not an oxidation state: in a salt it's usually smaller, and in an alloy it also counts how the atoms share the space.", "Our own script averages the atoms' charges, and gives any maximum of the density on a bond between two like atoms of a non-metal or metalloid to those atoms.", "The remaining notes are on the crystal's structure and ground state.", "In a crystal of molecules, the gap in r²SCAN+rVV10 was typically 35 to 45% narrower than by G₀W₀ in our tests."], "caution": "The crystal's structure or ground state is in some doubt; see the notes after the results.", "structure": {"cell": {"a": 8.181, "b": 7.469, "c": 10.198, "beta": 96.73}, "sites": [["C", "2a", 0.005, -0.0129, 0.2234], ["C", "2a", 0.0471, 0.4427, 0.4422], ["C", "2a", 0.0574, 0.9019, 0.3574], ["C", "2a", 0.13, 0.983, 0.5824], ["C", "2a", 0.1331, 0.979, 0.1273], ["C", "2a", 0.1828, 0.8026, 0.0791], ["C", "2a", 0.1963, 0.9916, 0.4515], ["C", "2a", 0.2071, 1, 0.704], ["C", "2a", 0.2409, 0.1414, 0.1234], ["C", "2a", 0.3482, 0.771, 0.0334], ["C", "2a", 0.3725, 0.913, 0.4527], ["C", "2a", 0.3884, 0.7822, 0.345], ["C", "2a", 0.4835, 0.8516, 0.26], ["C", "2a", 0.5011, 0.7917, 0.1257], ["C", "2a", 0.4522, 0.5242, 0.6874], ["H", "2a", -0.0317, 0.1261, 0.2373], ["H", "2a", 0.1046, 0.4153, 0.82], ["H", "2a", 0.0842, 0.7603, 0.3439], ["H", "2a", 0.126, 0.6824, 0.1145], ["H", "2a", 0.1391, 0.9871, 0.7888], ["H", "2a", 0.1665, 0.25, 0.0757], ["H", "2a", 0.2053, 0.1325, 0.4232], ["H", "2a", 0.285, 0.1891, 0.2223], ["H", "2a", 0.3386, 0.0223, 0.7225], ["H", "2a", 0.3459, 0.1157, 0.0694], ["H", "2a", 0.325, 0.6549, 0.337], ["H", "2a", 0.356, 0.7887, 0.9285], ["H", "2a", 0.4143, 0.8588, 0.5503], ["H", "2a", 0.3868, 0.3279, 0.9155], ["O", "2a", 0.0873, 0.4055, 0.5711], ["O", "2a", 0.0714, 0.9142, 0.9968], ["O", "2a", 0.149, 0.4388, 0.3648], ["O", "2a", 0.3608, 0.6292, 0.7317], ["O", "2a", 0.4359, 0.6182, 0.0901], ["O", "2a", 0.4837, 0.0557, 0.4278]], "relaxed_in": "r²SCAN+rVV10", "starting_structure": "a measured one from the Crystallography Open Database"}, "values": {"mean_charges_e": {"C": 0.37, "H": 0.08, "O": -1.11}, "charges_of_unlike_sites_e": {"C1": 0.03, "C2": 1.6, "C3": 0.42, "C4": -0.05, "C5": 0.39, "C6": 0.39, "C7": 0.0, "C8": -0.03, "C9": -0.03, "C10": 0.4, "C11": 0.46, "C12": -0.06, "C13": -0.02, "C14": 0.41, "C15": 1.61, "H1": 0.05, "H2": 0.04, "H3": 0.05, "H4": 0.08, "H5": 0.12, "H6": 0.07, "H7": 0.09, "H8": 0.04, "H9": 0.08, "H10": 0.04, "H11": 0.16, "H12": 0.12, "H13": 0.11, "H14": 0.09, "O1": -1.11, "O2": -1.0, "O3": -1.24, "O4": -1.24, "O5": -0.99, "O6": -1.12}, "mean_basin_volumes_Å3": {"C": 8.1, "H": 6.1, "O": 16.2}}, "ground_state": {"method": "r²SCAN+rVV10", "program": "our DFT code", "energy_above_hull_meV_per_atom": 313, "magnetic_order": "none"}, "notes_on_the_results": {"notes": ["The remaining notes are on the crystal's structure and ground state.", "The crystal's relaxation moved far from the starting structure.", "Its volume ends 7% smaller and its cell's a ends 8% shorter than in the measured structure from which it began. The calculation leaves out thermal and zero-point expansion."]}, "run_times": {"this_property": ["Our DFT code, r²SCAN+rVV10 single point with Bader charges (70 atoms, 75 k-points): 61 s on 16 vCPUs (Intel Xeon)."]}}